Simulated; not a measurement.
{"material": "amorphous Hf₀.₆La₀.₄O₁.₈ on monolayer MoTe₂", "family": "amorphous insulators on monolayer channels", "design": {"channel": "MoTe2", "host": "Hf", "guest": "La", "share": 0.4, "nitrogen": 0}, "what": "one periodic stack of amorphous Hf₀.₆La₀.₄O₁.₈ and monolayer MoTe₂, with two interfaces", "formula": "Hf27La18Mo12H8O85Te24", "method": "A stack is periodic, with one perfect trigonal prismatic sheet of 12 formula units between the two faces of a film of the insulator. The film was melted and quenched alone by the learned potential PET-MAD, with every mass set to 25 u, and four hydrogens on each face, which extra anions balance (two H₂O in an oxide). Restraints kept it within 21 Å, the anions apart, and each hydrogen on an anion near its face. That potential, with D3's dispersion, laid the sheet on the film and set the stack's height. Then r²SCAN+rVV10 relaxed its atoms for up to about eight steps at Γ, and r²SCAN at one other k-point lined up the sheet and the film's middle by the potentials at their atoms. The insulator's edges are medians over 6 cells of the glass alone, which PET-MAD quenched and r²SCAN relaxed. They are from PBE0 with 1/ε∞ of exact exchange, in one snapshot of PET-MAD's zero-point and 300 K vibrations. The sheet is cut from the 2H crystal, as r²SCAN+rVV10 relaxes that. Its edges are the free sheet's in HSE06, each moved as spin–orbit coupling moves r²SCAN's. The code is our DFT code, but for the crystal, the spin–orbit shifts and the glass's ε∞, which are VASP's.", "check_against_measurements": {"summary": "This method failed its check, against 20 barriers for holes by photoemission on MoS₂ and WS₂ of one or more layers. A change of insulator was 1.31 eV off (root mean square), where 0.5 was allowed and predicting no change gives 1.28. The values were 1.0 eV off, and the worst, one each of TiO₂ and ZnO, 2.5 eV. Three changes of channel on silica were 0.95 eV off, against 0.57. Six conduction edges by internal photoemission were from 0.4 eV too low to 1.4 eV too high. These figures are from before hydrogen was tethered to the anions in the melt. The channel's gap, which the barrier for electrons subtracts, is unchecked, as are the density, the permittivity and the bonds.", "properties": {}}, "caveats": ["The barriers rest on the dipoles of the film's faces, which the potential and the assumed amount of hydrogen set, and the standard errors leave that out. The potential feels no long-range field, and nothing keeps a film unpolarised. So a stack's barriers are for the film's middle, between faces whose own can differ by 2 eV. An insulator that is grown on a sheet may meet it quite differently, and its screening of the sheet's gap isn't included.", "A stack has a gap if r²SCAN gives it over 0.3 eV at its one k-point. The others are averaged in, and the mean is unsound if they are the majority.", "By our own rule, a cell is partly crystallised if its cations' strongest Bragg peak is over half a perfect crystal's. Glassy ones have 0.15 to 0.4 of it, and some lie between.", "The hybrid's gaps of these glasses can miss those of real films by about 2 eV either way. Silica's is 9.9 eV against a measured 8.9 (Afanas'ev and Stesmans, 2000).", "The quick quench leaves defects in some films, such as molecules of water, or silicon with under four anions."], "this_stack": {"electron_barrier_ev": 2.484, "hole_barrier_ev": 1.976, "r2scan_gap_at_one_k_point_ev": 1.481}, "mean_of_all_stacks": {"electron_barrier_ev": 2.554, "hole_barrier_ev": 1.907, "percent_with_a_gap": 100.0}, "partly_crystallised": false, "strongest_bragg_peak_of_the_cations": 0.255, "closest_pair_across_without_hydrogen": {"atoms": "Te–O", "angstrom": 2.81}, "hydrogens_on_no_anion": 0, "oxygens_with_two_or_more_hydrogens": 0, "quench_ps": 15.3, "structure_from_learned_potential": {"lattice_angstrom": [[12.271, 0.0, 0.0], [-6.135, 10.627, 0.0], [0.0, 0.0, 24.335]], "sites_fractional": [["Mo", 0.1847, 0.683, 0.0916], ["Te", 0.8486, 0.3483, 0.017], ["Te", 0.8469, 0.3489, 0.1648], ["Mo", 0.3471, 0.0148, 0.0907], ["Te", 0.0163, 0.6828, 0.0177], ["Te", 0.0162, 0.6822, 0.1626], ["Mo", 0.1822, 0.1828, 0.0918], ["Te", 0.8473, 0.8489, 0.0177], ["Te", 0.8497, 0.8532, 0.164], ["Mo", 0.3464, 0.5131, 0.0938], ["Te", 0.0138, 0.1821, 0.0186], ["Te", 0.015, 0.1827, 0.1659], ["Mo", 0.5146, 0.8514, 0.0931], ["Te", 0.1828, 0.5154, 0.0185], ["Te", 0.1806, 0.5154, 0.1666], ["Mo", 0.5141, 0.3493, 0.0899], ["Te", 0.1811, 0.0164, 0.0171], ["Te", 0.1812, 0.0155, 0.1655], ["Mo", 0.6842, 0.682, 0.0926], ["Te", 0.3468, 0.3502, 0.0173], ["Te", 0.3492, 0.3467, 0.1662], ["Mo", 0.8467, 0.0169, 0.0913], ["Te", 0.5156, 0.6823, 0.023], ["Te", 0.5162, 0.6827, 0.167], ["Mo", 0.6819, 0.182, 0.0906], ["Te", 0.3493, 0.8483, 0.0173], ["Te", 0.3476, 0.8509, 0.1663], ["Mo", 0.8467, 0.5142, 0.0905], ["Te", 0.5144, 0.1816, 0.0167], ["Te", 0.5152, 0.1832, 0.1632], ["Mo", 0.0153, 0.851, 0.0908], ["Te", 0.6823, 0.5168, 0.0168], ["Te", 0.6793, 0.5115, 0.1644], ["Mo", 0.0149, 0.3497, 0.0921], ["Te", 0.6794, 0.0141, 0.0173], ["Te", 0.682, 0.0178, 0.1658], ["O", 0.242, 0.1042, 0.6946], ["Hf", 0.3243, 0.2633, 0.4638], ["O", 0.1136, 0.9643, 0.8182], ["O", 0.6342, 0.3718, 0.4454], ["La", 0.9758, 0.0465, 0.8294], ["O", 0.6743, 0.7291, 0.3583], ["Hf", 0.8501, 0.1969, 0.7493], ["Hf", 0.7504, 0.0583, 0.5156], ["O", 0.6042, 0.1499, 0.405], ["O", 0.689, 0.071, 0.7092], ["Hf", 0.8067, 0.689, 0.3338], ["Hf", 0.6158, 0.923, 0.8287], ["La", 0.5958, 0.5095, 0.4993], ["La", 0.1342, 0.6841, 0.3932], ["O", 0.2976, 0.8389, 0.5609], ["O", 0.0197, 0.0865, 0.402], ["O", 0.076, 0.3395, 0.5208], ["Hf", 0.4369, 0.4941, 0.7424], ["La", 0.2169, 0.8908, 0.6536], ["O", 0.8827, 0.2096, 0.462], ["La", 0.1212, 0.2916, 0.3288], ["La", 0.12, 0.5246, 0.7107], ["O", 0.3479, 0.8639, 0.4366], ["O", 0.2101, 0.0221, 0.5829], ["O", 0.2032, 0.2138, 0.7889], ["Hf", 0.932, 0.7059, 0.5078], ["O", 0.0456, 0.1557, 0.6072], ["O", 0.5801, 0.5968, 0.5777], ["O", 0.0169, 0.7486, 0.7029], ["O", 0.4139, 0.793, 0.8506], ["O", 0.9315, 0.6299, 0.3609], ["O", 0.615, 0.5462, 0.7668], ["La", 0.451, 0.6322, 0.3504], ["Hf", 0.7596, 0.3953, 0.5957], ["Hf", 0.1919, 0.3695, 0.823], ["O", 0.7335, 0.9166, 0.6475], ["O", 0.9414, 0.8634, 0.3576], ["La", 0.4637, 0.3368, 0.3368], ["O", 0.4, 0.6337, 0.4418], ["O", 0.2732, 0.602, 0.5403], ["O", 0.174, 0.6658, 0.6424], ["La", 0.5289, 0.847, 0.6888], ["O", 0.6385, 0.8069, 0.7801], ["O", 0.7618, 0.3031, 0.5218], ["O", 0.6827, 0.496, 0.3439], ["Hf", 0.0326, 0.7877, 0.7823], ["O", 0.6209, 0.6119, 0.876], ["La", 0.42, 0.9834, 0.359], ["O", 0.5888, 0.3371, 0.5611], ["O", 0.7385, 0.2735, 0.7664], ["O", 0.4992, 0.9708, 0.7779], ["O", 0.0403, 0.7469, 0.5833], ["O", 0.4573, 0.8274, 0.3152], ["O", 0.4415, 0.0436, 0.6649], ["O", 0.3534, 0.413, 0.5208], ["O", 0.4625, 0.1955, 0.768], ["Hf", 0.7357, 0.7115, 0.8093], ["Hf", 0.7936, 0.4834, 0.4045], ["Hf", 0.5903, 0.2127, 0.4857], ["Hf", 0.684, 0.779, 0.5909], ["O", 0.8568, 0.6418, 0.8031], ["La", 0.4255, 0.2161, 0.6256], ["O", 0.1957, 0.3254, 0.4271], ["O", 0.8229, 0.1623, 0.5805], ["O", 0.1122, 0.5082, 0.4467], ["O", 0.7233, 0.0016, 0.4249], ["O", 0.4505, 0.4132, 0.4217], ["O", 0.9121, 0.0323, 0.5125], ["Hf", 0.8925, 0.6945, 0.6358], ["O", 0.788, 0.659, 0.4496], ["Hf", 0.1216, 0.0147, 0.3591], ["Hf", 0.2753, 0.0967, 0.772], ["Hf", 0.9956, 0.2935, 0.6019], ["O", 0.5795, 0.0466, 0.5136], ["O", 0.9044, 0.5371, 0.4726], ["O", 0.1242, 0.6993, 0.808], ["Hf", 0.0341, 0.9988, 0.566], ["Hf", 0.945, 0.3975, 0.4861], ["La", 0.2451, 0.9501, 0.4954], ["O", 0.6349, 0.2934, 0.6647], ["O", 0.1159, 0.2357, 0.8861], ["O", 0.9031, 0.2018, 0.3316], ["O", 0.6222, 0.8451, 0.8976], ["O", 0.21, 0.5653, 0.3356], ["La", 0.821, 0.8792, 0.431], ["Hf", 0.7833, 0.1708, 0.3892], ["O", 0.7871, 0.074, 0.8194], ["O", 0.8568, 0.8014, 0.5622], ["La", 0.4408, 0.6453, 0.8924], ["O", 0.2865, 0.1434, 0.4008], ["O", 0.6732, 0.8665, 0.5204], ["O", 0.4116, 0.1747, 0.4996], ["O", 0.1633, 0.1465, 0.5078], ["O", 0.1078, 0.7262, 0.4874], ["O", 0.393, 0.3725, 0.6783], ["O", 0.9398, 0.3074, 0.6805], ["Hf", 0.5686, 0.1338, 0.7257], ["O", 0.7607, 0.7255, 0.6661], ["O", 0.207, 0.519, 0.8684], ["O", 0.504, 0.764, 0.6005], ["O", 0.8005, 0.5663, 0.5659], ["O", 0.2478, 0.9193, 0.7545], ["O", 0.1987, 0.9, 0.3583], ["La", 0.3786, 0.5369, 0.6101], ["Hf", 0.148, 0.6581, 0.5637], ["O", 0.167, 0.4153, 0.6382], ["O", 0.9427, 0.0872, 0.7312], ["La", 0.4498, 0.813, 0.5077], ["O", 0.4399, 0.1451, 0.297], ["O", 0.89, 0.8536, 0.7668], ["Hf", 0.3101, 0.8113, 0.7926], ["O", 0.832, 0.6942, 0.2546], ["O", 0.3544, 0.4318, 0.3144], ["O", 0.1569, 0.1362, 0.3016], ["Hf", 0.042, 0.184, 0.4704], ["O", 0.9966, 0.9222, 0.6454], ["O", 0.4755, 0.633, 0.6953], ["O", 0.0206, 0.3137, 0.7898], ["O", 0.0293, 0.8948, 0.489], ["O", 0.3871, 0.4799, 0.8268], ["O", 0.2445, 0.4403, 0.7433], ["O", 0.3197, 0.7218, 0.7314], ["O", 0.8276, 0.8487, 0.8706], ["O", 0.8539, 0.3607, 0.4034], ["La", 0.1523, 0.2377, 0.6934], ["Hf", 0.8659, 0.916, 0.6937], ["La", 0.7335, 0.4517, 0.7441], ["O", 0.9734, 0.4567, 0.5701], ["Hf", 0.2557, 0.4858, 0.4766], ["O", 0.8453, 0.5187, 0.6631], ["H", 0.4903, 0.8482, 0.2783], ["H", 0.3879, 0.1159, 0.2645], ["H", 0.8974, 0.6771, 0.2433], ["H", 0.2147, 0.5879, 0.2972], ["H", 0.5703, 0.5261, 0.8633], ["H", 0.085, 0.2533, 0.9195], ["H", 0.7593, 0.8478, 0.8931], ["H", 0.1453, 0.5456, 0.8696]]}, "structure_after_r2scan": {"lattice_angstrom": [[12.271, 0.0, 0.0], [-6.135, 10.627, 0.0], [0.0, 0.0, 24.335]], "sites_fractional": [["Mo", 0.2213, 0.742, 0.0897], ["Te", 0.8716, 0.408, 0.0123], ["Te", 0.8691, 0.4079, 0.1677], ["Mo", 0.3551, 0.0586, 0.0882], ["Te", 0.0373, 0.7416, 0.022], ["Te", 0.0387, 0.7416, 0.1547], ["Mo", 0.2202, 0.2406, 0.089], ["Te", 0.8705, 0.9093, 0.0129], ["Te", 0.8712, 0.9086, 0.1674], ["Mo", 0.3527, 0.5562, 0.0905], ["Te", 0.0358, 0.2422, 0.0246], ["Te", 0.0393, 0.2423, 0.1578], ["Mo", 0.5378, 0.9247, 0.09], ["Te", 0.2032, 0.5748, 0.0132], ["Te", 0.2048, 0.5758, 0.1678], ["Mo", 0.5357, 0.4218, 0.0866], ["Te", 0.2031, 0.0741, 0.0113], ["Te", 0.2056, 0.0747, 0.1663], ["Mo", 0.7216, 0.7409, 0.0902], ["Te", 0.3681, 0.4073, 0.011], ["Te", 0.3724, 0.4055, 0.1661], ["Mo", 0.8542, 0.059, 0.0906], ["Te", 0.537, 0.7399, 0.0254], ["Te", 0.5375, 0.7404, 0.1577], ["Mo", 0.7212, 0.2412, 0.0894], ["Te", 0.3715, 0.9068, 0.0119], ["Te", 0.3712, 0.91, 0.1665], ["Mo", 0.8539, 0.5573, 0.0894], ["Te", 0.5388, 0.2398, 0.0206], ["Te", 0.5377, 0.2421, 0.1552], ["Mo", 0.0379, 0.9253, 0.0893], ["Te", 0.7061, 0.5758, 0.0114], ["Te", 0.6981, 0.5687, 0.1652], ["Mo", 0.0371, 0.4254, 0.0909], ["Te", 0.7046, 0.0738, 0.0123], ["Te", 0.704, 0.0751, 0.1676], ["O", 0.242, 0.0952, 0.6965], ["Hf", 0.3152, 0.2467, 0.4662], ["O", 0.1176, 0.9537, 0.8239], ["O", 0.6227, 0.3494, 0.4408], ["La", 0.9773, 0.0325, 0.8319], ["O", 0.6712, 0.7073, 0.3565], ["Hf", 0.8512, 0.1864, 0.754], ["Hf", 0.7431, 0.0386, 0.5149], ["O", 0.5959, 0.1303, 0.4037], ["O", 0.677, 0.0404, 0.7244], ["Hf", 0.8079, 0.674, 0.3315], ["Hf", 0.6231, 0.9181, 0.816], ["La", 0.5898, 0.4866, 0.5035], ["La", 0.136, 0.667, 0.3933], ["O", 0.2886, 0.8176, 0.5612], ["O", 0.0122, 0.0677, 0.4036], ["O", 0.0664, 0.3201, 0.5218], ["Hf", 0.4333, 0.4878, 0.7428], ["La", 0.2154, 0.865, 0.6554], ["O", 0.8749, 0.1903, 0.4619], ["La", 0.116, 0.2693, 0.3311], ["La", 0.1069, 0.5045, 0.7097], ["O", 0.3379, 0.8481, 0.4364], ["O", 0.1998, 0.001, 0.5861], ["O", 0.1961, 0.1999, 0.7911], ["Hf", 0.9238, 0.6886, 0.509], ["O", 0.0378, 0.139, 0.6087], ["O", 0.5731, 0.5804, 0.5792], ["O", 0.0162, 0.7319, 0.7042], ["O", 0.427, 0.7498, 0.8216], ["O", 0.9309, 0.6157, 0.363], ["O", 0.6133, 0.5407, 0.7664], ["La", 0.4454, 0.6025, 0.3528], ["Hf", 0.7556, 0.3814, 0.5969], ["Hf", 0.1895, 0.3608, 0.8243], ["O", 0.7264, 0.9044, 0.6447], ["O", 0.9355, 0.842, 0.3614], ["La", 0.4725, 0.3165, 0.3444], ["O", 0.386, 0.6158, 0.4415], ["O", 0.2654, 0.5835, 0.5412], ["O", 0.1534, 0.6363, 0.6394], ["La", 0.5177, 0.8416, 0.6802], ["O", 0.6795, 0.8188, 0.7676], ["O", 0.7509, 0.2867, 0.5213], ["O", 0.6866, 0.4811, 0.3406], ["Hf", 0.0377, 0.779, 0.7834], ["O", 0.6169, 0.6031, 0.8734], ["La", 0.4112, 0.964, 0.3576], ["O", 0.5817, 0.3188, 0.5629], ["O", 0.7371, 0.2623, 0.7673], ["O", 0.4904, 0.9745, 0.7908], ["O", 0.0325, 0.7301, 0.5834], ["O", 0.4193, 0.785, 0.3182], ["O", 0.4454, 0.022, 0.6698], ["O", 0.3433, 0.3948, 0.5232], ["O", 0.46, 0.1885, 0.7684], ["Hf", 0.7422, 0.7017, 0.8084], ["Hf", 0.7908, 0.4704, 0.4063], ["Hf", 0.5824, 0.1939, 0.485], ["Hf", 0.6789, 0.7627, 0.591], ["O", 0.8573, 0.6276, 0.8034], ["La", 0.4229, 0.2016, 0.6312], ["O", 0.186, 0.3066, 0.429], ["O", 0.814, 0.1475, 0.5792], ["O", 0.103, 0.4936, 0.4507], ["O", 0.7171, 0.984, 0.4249], ["O", 0.4421, 0.4008, 0.4251], ["O", 0.9036, 0.0135, 0.5152], ["Hf", 0.8884, 0.6839, 0.6382], ["O", 0.7768, 0.6372, 0.4515], ["Hf", 0.1136, 0.995, 0.3615], ["Hf", 0.273, 0.0867, 0.7743], ["Hf", 0.9868, 0.2745, 0.6027], ["O", 0.5725, 0.0285, 0.5127], ["O", 0.893, 0.5168, 0.476], ["O", 0.1311, 0.6904, 0.811], ["Hf", 0.0249, 0.98, 0.5707], ["Hf", 0.934, 0.3763, 0.4873], ["La", 0.2344, 0.934, 0.4975], ["O", 0.6298, 0.2771, 0.6671], ["O", 0.1067, 0.226, 0.8877], ["O", 0.8964, 0.1852, 0.3318], ["O", 0.6161, 0.8454, 0.888], ["O", 0.1914, 0.5166, 0.3378], ["La", 0.8122, 0.8575, 0.4321], ["Hf", 0.7765, 0.1537, 0.389], ["O", 0.7955, 0.0697, 0.8241], ["O", 0.851, 0.7848, 0.5644], ["La", 0.4434, 0.6405, 0.8903], ["O", 0.2785, 0.1282, 0.4019], ["O", 0.6659, 0.8459, 0.519], ["O", 0.4051, 0.1592, 0.4995], ["O", 0.1563, 0.1284, 0.5097], ["O", 0.0984, 0.7094, 0.486], ["O", 0.3908, 0.3651, 0.6794], ["O", 0.9311, 0.2888, 0.6818], ["Hf", 0.5665, 0.1226, 0.7315], ["O", 0.7502, 0.7078, 0.6679], ["O", 0.2057, 0.5114, 0.8698], ["O", 0.4972, 0.7479, 0.5977], ["O", 0.7927, 0.5505, 0.5679], ["O", 0.2387, 0.9089, 0.7553], ["O", 0.1921, 0.882, 0.3571], ["La", 0.3707, 0.5209, 0.6108], ["Hf", 0.1377, 0.6381, 0.561], ["O", 0.1583, 0.3962, 0.6394], ["O", 0.9361, 0.0732, 0.7341], ["La", 0.4419, 0.7946, 0.5063], ["O", 0.4253, 0.124, 0.2953], ["O", 0.9038, 0.8426, 0.7686], ["Hf", 0.3121, 0.8046, 0.7891], ["O", 0.8541, 0.7095, 0.253], ["O", 0.3596, 0.4064, 0.3156], ["O", 0.1394, 0.1048, 0.3007], ["Hf", 0.0329, 0.1631, 0.4726], ["O", 0.9781, 0.9045, 0.65], ["O", 0.4614, 0.6264, 0.6977], ["O", 0.0189, 0.3125, 0.7902], ["O", 0.0186, 0.8769, 0.4896], ["O", 0.3841, 0.4648, 0.8279], ["O", 0.24, 0.4296, 0.7448], ["O", 0.3075, 0.7408, 0.7181], ["O", 0.8234, 0.834, 0.8721], ["O", 0.845, 0.3427, 0.405], ["La", 0.1457, 0.2217, 0.6947], ["Hf", 0.8426, 0.8958, 0.7], ["La", 0.7275, 0.4397, 0.7447], ["O", 0.9609, 0.4352, 0.5711], ["Hf", 0.2458, 0.4669, 0.4782], ["O", 0.8404, 0.5047, 0.6645], ["H", 0.4269, 0.7901, 0.2786], ["H", 0.3545, 0.1015, 0.2712], ["H", 0.9429, 0.7409, 0.2469], ["H", 0.1979, 0.5428, 0.2998], ["H", 0.5608, 0.5198, 0.8587], ["H", 0.0705, 0.2485, 0.9178], ["H", 0.7542, 0.8387, 0.8909], ["H", 0.1551, 0.5499, 0.8622]]}, "definitions": "The barrier for holes is the channel's valence edge less the insulator's, and that for electrons is the insulator's conduction edge less the channel's. By our own rule, the glass's valence edge passes over one filled level for every 20 anions, which in oxides usually puts it 0.2 to 0.7 eV under the highest, and with nitrogen can put it further. Its conduction edge passes over up to as many empty levels that are spread over fewer than ten atoms.", "run_times": ["r²SCAN and HSE06 on the channel in our DFT code, 2 runs (3 to 12 atoms): 17 to 235 s each on 16 vCPUs (AMD EPYC, Intel Xeon).", "melt, quench and vibrations of the glass with PET-MAD, 6 runs (98 atoms): 1,473 to 1,861 s each on 4 vCPUs (AMD EPYC).", "r²SCAN relaxation of the glass in our DFT code, 6 runs (98 atoms): 194 to 507 s each on 16 vCPUs (AMD EPYC, Intel Xeon).", "levels of the glass in our DFT code, once with HSE06 and twice with dielectric-dependent PBE0, 6 runs (98 atoms): 481 to 1,260 s each on 16 vCPUs (AMD EPYC, Intel Xeon).", "melt and quench of the film with PET-MAD, 16 runs (138 atoms): 2,335 to 3,879 s each on 4 vCPUs (AMD EPYC).", "relaxation of the sheet on the film with PET-MAD and D3, 16 runs (174 atoms): 405 to 807 s each on 4 vCPUs (AMD EPYC).", "r²SCAN+rVV10 relaxation of the stack in our DFT code, 16 runs (174 atoms): 125 to 255 s each on 16 vCPUs (AMD EPYC, Intel Xeon)."]}